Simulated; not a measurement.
{"defect": "a vacancy of Si", "place": "0.2 Å into the 4H-SiC from interface 2, 4H-SiC(1-100) under SiO₂", "stack": "SiO₂ on 4H-SiC(1-100)", "series": ["the Si vacancy in a stack of SiO₂ on 4H-SiC(1-100), by its depth at interface 2, 4H-SiC(1-100) under SiO₂"], "model": "The clean cell has 265 atoms and is 12.3 × 10.1 Å in the plane. It repeats 13 Å of 4H-SiC and 12 Å of amorphous SiO₂, with no vacuum. In the plane the 4H-SiC has r²SCAN's lattice constant (a = 3.078 Å). The film is one small, fully bonded network of about 2.2 g/cm³, which stands in for the glass. Interface 1 has seven Si–O, four C–Si and three C–O bonds to the film. Interface 2 has seven Si–O, five C–Si and two C–O bonds to the film. The cell is one of 48 networks that were annealed by switching bonds under a model of springs, with four H atoms on chosen sorts of site. The learned potential PET-MAD relaxed the lowest, and r²SCAN chose among eight for a low energy, a clean gap, a small field in the channel and a usual density. The cell was aged until 47 anneals and pushes with PET-MAD proposed nothing that r²SCAN put 0.01 eV lower. r²SCAN then relaxed its atoms and its period. A real interface has many local structures, and this is only one.", "method": "Plane-wave PAW DFT in our DFT code, with waves that fade out about a cutoff of 510 eV and end at 561, the one k-point (¼, ¼, ¼) and 0.01 eV of Gaussian smearing. The meta-GGA r²SCAN and the screened hybrid HSE06 each relaxed all the atoms, at a fixed lattice. The learned potential PET-MAD, which knows no charge, relaxed 82 starts near this site and proposed 30 forms. Rough neutral single points, and then the relaxed states' orbitals, suggested which charges could be stable with the Fermi level between about -1.6 and 4.7 eV on HSE06's scale below. No charge past ±4 was tried, nor past ±2 in a cell that differs from the clean one only by an O atom or an added H. r²SCAN relaxed the likeliest forms, and some that were built by rule, with the charge +4, +3, +2, +1, 0, −1, −2, −3 or −4. In each charge that it held, it also relaxed any new form among the lowest two that another learned potential found from those forms and 32 or more distortions. That search had two rounds, whose starts and forms are counted together, repeats included. The second had more and other distortions, and handed up to twice as many forms to r²SCAN. HSE06 relaxed the lowest of them and further starts, with the charge +2, +1, 0, −1, −2, −3 or −4. Each charge's lowest state was then solved again, in every functional, with a free spin and a search for lower electronic states. A charge counts only if it stays at the defect. Its periodic images are removed by this study's own solution of Komsa and Pasquarello's model, with a Gaussian charge and a fitted dipole between layers of calculated permittivity, lined up at the far atoms. As a check, HSE06 relaxed each state again in a cell of twice the area, without that search. A layer's band edges are calculated apart, in the same functional on a k-mesh, and lined up by the potential at its inner atoms. They are the bulk material's, and lack a thin layer's confinement, though a monolayer's are those of the lone sheet. A crystal's have r²SCAN's shift from spin–orbit coupling, which nothing else has, and a glass's lie in the tails of its bands. No energy has vibrations or temperature.", "known_errors": "Against 10 measured levels of dangling bonds at Si and SiC under SiO₂, HSE06 was 0.58 eV off on average (28% of the gap). That failed our check, as it did no better between like cases than predicting no change. On Si its +1/0 levels were on average 0.31 eV too low (28%), and its 0/−1 levels 0.13 eV too high (12%). On SiC those of a C adatom over a second-layer C, which may not be the measured centre, were 2.01 eV too high (62%). On the hollow site, which was tried afterwards, its +1/0 level was 0.43 eV too low (13%), and its 0/−1 level 0.92 eV too high (28%). Against 46 measured levels of main-group defects in bulk crystals, placed in the middle of such stacks' channels, HSE06 gave a value for 43, and was 0.13 eV off on average (7% of the gap). That missed our marks, but beat predicting no change between like cases. Against 24 measured levels of transition metals placed likewise, HSE06 was 0.18 eV off on average (13% of the gap). That passed our check. Against 9 measured levels in insulators, which are less surely assigned, HSE06 gave a value for 7, and was 0.54 eV off on average (8% of the insulator's calculated gap), mostly too low. That missed our marks, but beat predicting no change between like cases. Against 36 measured valence offsets at insulators, HSE06 was 0.73 eV off on average (36% of their size), mostly too low. That missed our marks, but beat predicting no change between like cases. HSE06's isotropic hyperfine couplings were a median of 22% from 9 measured ones. That missed our marks, but beat predicting no change between like cases. A 4×4 k-mesh moved r²SCAN's formation energies of seven defects by up to 0.03 eV (about 1%) in a stack on Si that is 12 Å wide, and a Si vacancy's by 0.18 eV (about 5%) in one of 11 Å. The search for forms had one round unless the method says two, and it can miss a lower one, above all in a glass. After one round, a harder search put some charge over 0.1 eV lower in r²SCAN in 18 of 70 random defects, by 0.55 eV on average (19% of those formation energies) and up to 1.3. After two, a third round did so in 8 of 50 others, by 0.47 eV on average (23% of those formation energies) and up to 1.0. A state with fewer than two unpaired electrons had our DFT code's light search for lower electronic states, and its standard one lowered none of 180 such states. In 139 defects, VASP's r²SCAN levels on the same structures differed by 0.02 eV on average (0.8% of the first layer's HSE06 gap).", "notes": ["In HSE06's charge +2, +1 and 0 a neighbouring C has moved into the vacant site and left its own, which makes another defect. So a level between such a charge and another joins two different defects.", "HSE06's charge −1 has opposed spins, and is a broken-symmetry state.", "At a level outside the gap of 4H-SiC, one of the two charges would in time give its carrier to those bands. It stays at the defect here, since this thin cell's gap is wider or its own atoms hold it."], "conventions": "Edges, levels and orbitals count from each functional's own valence edge of 4H-SiC, where that layer comes nearest to the defect. A formation energy has the Fermi level there, and exchanges atoms with Si. A solid element has its r²SCAN structure, a dense k-mesh, and no spin unless it's Cr, Mn, Fe, Co or Ni. Atoms keep their numbers in the clean stack. The near atoms' places count from the defect's centre, with z across the layers. Each is at its periodic image nearest that, so a bond may cross the cell's edge. An IAO charge is an atom's charge in our DFT code's intrinsic atomic orbitals. A distortion includes any shift of whole layers against each other, which so small a cell can exaggerate.", "the_site_in_the_clean_stack_in_HSE06": {"atoms": [{"atom": "Si3", "bonds_angstrom": ["O 1.665", "C 1.900", "C 1.912", "C 1.915"], "bond_angles_degrees": [102.0, 106.0, 109.7, 110.8, 112.0, 115.9], "iao_charge": 1.28}], "distances_between_its_neighbours_angstrom": [2.77, 2.97, 3.03, 3.04, 3.13, 3.14]}, "band_edges_eV": {"HSE06": {"4H-SiC": {"valence": 0.0, "conduction": 3.13}, "amorphous SiO₂": {"valence": -2.5, "conduction": 4.97}}, "HISS": {"4H-SiC": {"valence": 0.0, "conduction": 3.67}, "amorphous SiO₂": {"valence": -2.81, "conduction": 5.73}}, "TASK": {"4H-SiC": {"valence": 0.0, "conduction": 2.96}, "amorphous SiO₂": {"valence": -2.3, "conduction": 6.2}}, "r²SCAN": {"4H-SiC": {"valence": 0.0, "conduction": 2.6}, "amorphous SiO₂": {"valence": -2.07, "conduction": 4.29}}, "G₀W₀ from HSE06, in the bulk crystal, on HSE06's scale, with no like correction to the defect's levels": {"known_error": "G₀W₀'s edges aren't shown to be better than the hybrids'. It has no vertex terms or vibrations, its gap of Si is 1.41 eV, or 26% over the 1.12 measured at room temperature, and a start from r²SCAN made seven crystals' gaps 6 to 15% narrower.", "4H-SiC": {"valence": -0.68, "conduction": 3.01}}}, "lowest held charges as the Fermi level rises through the gap of 4H-SiC": {"HSE06": ["+2", "+1", "0", "−2"], "HISS": ["+2", "+1", "−1", "−2", "−3"], "TASK": ["+2", "+1", "−1", "−2", "−3"], "r²SCAN": ["+2", "+1", "0", "−1", "−2"]}, "charge_transition_levels": [{"charges": "+2/+1", "eV": {"HSE06": 1.08, "HISS": 1.34, "TASK": 0.84, "r²SCAN": 0.67}, "against 4H-SiC": {"in the gap": ["HSE06", "HISS", "TASK", "r²SCAN"]}, "in_HSE06": {"both_charges_can_be_the_lowest": true, "mass_weighted_distortion_angstrom_root_u": 2.1, "from the edges of 4H-SiC, eV": {"over_valence": 1.08, "under_conduction": 2.05}, "from the edges of amorphous SiO₂, eV": {"over_valence": 3.58, "under_conduction": 3.89}, "at the fixed atoms of charge +2": {"vertical_level_eV": 1.64, "relaxation_energy_eV": 0.56}, "at the fixed atoms of charge +1": {"vertical_level_eV": 0.47, "relaxation_energy_eV": 0.61}, "eV in a cell of twice the area": 1.15}}, {"charges": "+1/0", "eV": {"HSE06": 1.74, "HISS": 2.19, "TASK": 1.39, "r²SCAN": 1.31}, "against 4H-SiC": {"in the gap": ["HSE06", "HISS", "TASK", "r²SCAN"]}, "in_HSE06": {"both_charges_can_be_the_lowest": true, "mass_weighted_distortion_angstrom_root_u": 2.3, "from the edges of 4H-SiC, eV": {"over_valence": 1.74, "under_conduction": 1.4}, "from the edges of amorphous SiO₂, eV": {"over_valence": 4.23, "under_conduction": 3.24}, "at the fixed atoms of charge +1": {"vertical_level_eV": 2.2, "relaxation_energy_eV": 0.46}, "at the fixed atoms of charge 0": {"vertical_level_eV": 1.12, "relaxation_energy_eV": 0.61}, "eV in a cell of twice the area": 1.76}}, {"charges": "0/−1", "eV": {"HSE06": 2.4, "HISS": 2.09, "TASK": 1.03, "r²SCAN": 1.5}, "against 4H-SiC": {"in the gap": ["HSE06", "HISS", "TASK", "r²SCAN"]}, "in_HSE06": {"both_charges_can_be_the_lowest": false, "mass_weighted_distortion_angstrom_root_u": 12.6, "note": "The two charges differ in their bonds, so the distortion and any relaxation energy include that rebonding, which may have a barrier.", "from the edges of 4H-SiC, eV": {"over_valence": 2.4, "under_conduction": 0.73}, "from the edges of amorphous SiO₂, eV": {"over_valence": 4.9, "under_conduction": 2.57}, "at the fixed atoms of charge 0": {"vertical_level_eV": 2.85, "relaxation_energy_eV": 0.45}, "at the fixed atoms of charge −1": {"vertical_level_eV": 0.34, "relaxation_energy_eV": 2.06}, "eV in a cell of twice the area": 2.44}}, {"charges": "0/−2", "eV": {"HSE06": 2.3, "HISS": 2.4, "TASK": 1.39, "r²SCAN": 1.65}, "against 4H-SiC": {"in the gap": ["HSE06", "HISS", "TASK", "r²SCAN"]}, "in_HSE06": {"both_charges_can_be_the_lowest": true, "mass_weighted_distortion_angstrom_root_u": 13.7, "note": "The two charges differ in their bonds, so the distortion and any relaxation energy include that rebonding, which may have a barrier.", "from the edges of 4H-SiC, eV": {"over_valence": 2.3, "under_conduction": 0.84}, "from the edges of amorphous SiO₂, eV": {"over_valence": 4.8, "under_conduction": 2.67}, "eV in a cell of twice the area": 2.34}}, {"charges": "−1/−2", "eV": {"HSE06": 2.2, "HISS": 2.71, "TASK": 1.75, "r²SCAN": 1.81}, "against 4H-SiC": {"in the gap": ["HSE06", "HISS", "TASK", "r²SCAN"]}, "in_HSE06": {"both_charges_can_be_the_lowest": false, "mass_weighted_distortion_angstrom_root_u": 2.7, "from the edges of 4H-SiC, eV": {"over_valence": 2.2, "under_conduction": 0.94}, "from the edges of amorphous SiO₂, eV": {"over_valence": 4.7, "under_conduction": 2.78}, "at the fixed atoms of charge −1": {"vertical_level_eV": 2.64, "relaxation_energy_eV": 0.44}, "at the fixed atoms of charge −2": {"vertical_level_eV": 1.75, "relaxation_energy_eV": 0.44}, "eV in a cell of twice the area": 2.23}}, {"charges": "−2/−3", "eV": {"HSE06": 3.15, "HISS": 3.61, "TASK": 2.75, "r²SCAN": 2.78}, "against 4H-SiC": {"over the conduction edge": ["HSE06", "r²SCAN"], "in the gap": ["HISS", "TASK"]}, "in_HSE06": {"both_charges_can_be_the_lowest": true, "mass_weighted_distortion_angstrom_root_u": 2.2, "from the edges of 4H-SiC, eV": {"over_valence": 3.15, "under_conduction": -0.02}, "from the edges of amorphous SiO₂, eV": {"over_valence": 5.65, "under_conduction": 1.82}, "at the fixed atoms of charge −2": {"vertical_level_eV": 3.55, "relaxation_energy_eV": 0.4}, "at the fixed atoms of charge −3": {"vertical_level_eV": 2.65, "relaxation_energy_eV": 0.5}, "eV in a cell of twice the area": 3.12}}, {"charges": "−3/−4", "eV": {"HSE06": 3.7, "HISS": 4.22, "TASK": 3.37, "r²SCAN": 3.3}, "against 4H-SiC": {"over the conduction edge": ["HSE06", "HISS", "TASK", "r²SCAN"]}, "in_HSE06": {"both_charges_can_be_the_lowest": true, "mass_weighted_distortion_angstrom_root_u": 1.1, "from the edges of 4H-SiC, eV": {"over_valence": 3.7, "under_conduction": -0.57}, "from the edges of amorphous SiO₂, eV": {"over_valence": 6.2, "under_conduction": 1.27}, "at the fixed atoms of charge −3": {"vertical_level_eV": 4.06, "relaxation_energy_eV": 0.36}, "at the fixed atoms of charge −4": {"vertical_level_eV": 3.3, "relaxation_energy_eV": 0.41}, "eV in a cell of twice the area": 3.69}}], "U = E(q+1) + E(q−1) − 2E(q), in eV, by q": {"+1": {"HSE06": 0.65, "HISS": 0.84, "TASK": 0.56, "r²SCAN": 0.65}, "0": {"HSE06": 0.67, "HISS": -0.09, "TASK": -0.37, "r²SCAN": 0.18}, "−1": {"HSE06": -0.2, "HISS": 0.61, "TASK": 0.72, "r²SCAN": 0.31}, "−2": {"HSE06": 0.95, "HISS": 0.9, "TASK": 1.0, "r²SCAN": 0.97}, "−3": {"HSE06": 0.55, "HISS": 0.62, "TASK": 0.62, "r²SCAN": 0.52}}, "charge_states": [{"charge": "+2", "formation_energy_eV": {"HSE06": 5.23, "HISS": 5.3, "r²SCAN": 6.08}, "in_HSE06": {"net_spin_moment_mu_B": 0, "atoms": [{"atom": "O222", "bonds_angstrom": {"C5": 1.316, "Si185": 1.777}, "bond_angles_degrees": [119.3], "iao_charge": -0.5, "iao_charge_in_the_clean_stack": -0.9}, {"atom": "C15", "bonds_angstrom": {"C5": 1.491, "Si34": 1.902, "Si1": 1.966, "Si13": 1.966}, "bond_angles_degrees": [95.4, 104.5, 104.5, 107.8, 119.3, 122.8], "iao_charge": -0.81, "iao_charge_in_the_clean_stack": -1.13}, {"atom": "C16", "bonds_angstrom": {"C5": 1.517, "Si14": 1.946, "Si37": 1.973, "Si4": 1.977}, "bond_angles_degrees": [100.6, 103.0, 103.9, 104.1, 117.2, 124.9], "iao_charge": -0.76, "iao_charge_in_the_clean_stack": -1.08}, {"atom": "C5", "bonds_angstrom": {"O222": 1.316, "C15": 1.491, "C16": 1.517}, "bond_angles_degrees": [115.3, 118.7, 124.6], "iao_charge": 0.39, "iao_charge_in_the_clean_stack": -1.11}, {"atom": "Si17", "bonds_angstrom": {"C36": 1.814, "C19": 1.817, "C2": 1.824}, "bond_angles_degrees": [114.8, 114.8, 115.3], "iao_charge": 1.05, "iao_charge_in_the_clean_stack": 1.07}, {"atom": "Si18", "bonds_angstrom": {"C20": 1.87, "C6": 1.944, "C39": 1.961}, "bond_angles_degrees": [104.3, 105.6, 115.1], "iao_charge": 0.66, "iao_charge_in_the_clean_stack": 1.03}, {"atom": "Si182", "bonds_angstrom": {"O258": 1.584, "O243": 1.607, "O264": 1.627}, "bond_angles_degrees": [106.6, 107.8, 113.8], "iao_charge": 1.49, "iao_charge_in_the_clean_stack": 1.67}], "distances_across_the_defect_angstrom": {"O222–C5": 1.32, "C15–C5": 1.49, "C16–C5": 1.52, "O222–C15": 2.37, "O222–C16": 2.44, "C15–C16": 2.66}, "new_bonds_angstrom": {"C5–C15": 1.49, "C5–C16": 1.52, "C5–O222": 1.32}, "broken_bonds_angstrom": {"C5–Si17": 3.67, "C5–Si18": 3.65, "C5–Si182": 4.05}, "largest_move_of_a_host_atom_angstrom": {"within 5 Å": 2.55, "beyond": 0.14}, "localised_orbitals": [{"eV": 1.36, "spin": "both", "filling": 0.0, "share_on_the_near_atoms": 0.68, "largest_shares": {"Si17": 0.18, "C5": 0.16, "Si182": 0.08, "O222": 0.05}}, {"eV": 1.77, "spin": "both", "filling": 0.0, "share_on_the_near_atoms": 0.67, "largest_shares": {"C5": 0.2, "Si17": 0.17, "O222": 0.07, "C15": 0.03}}], "included_correction_for_periodic_images_eV": 0.49, "near_atoms_angstrom": {"C5": [-0.07, -0.63, 0.23], "O222": [-0.2, -0.82, -1.07], "C16": [1.31, -0.7, 0.84], "C15": [-1.35, -0.66, 1.01], "Si185": [-1.66, -1.62, -1.69], "Si4": [2.98, -0.12, -0.05], "Si1": [-3.0, -0.01, 0.16], "Si37": [1.51, -0.05, 2.7], "Si18": [1.59, 2.57, 0.76], "Si34": [-1.47, -0.07, 2.81], "Si13": [-1.52, -2.62, 1.0], "Si14": [1.54, -2.63, 0.99], "O240": [-2.85, -0.59, -1.34], "Si17": [-1.66, 2.55, 1.12], "O213": [2.83, -0.59, -1.59], "O229": [-1.61, -2.88, -0.65], "Si182": [0.22, 2.99, -1.56], "C39": [1.55, 1.85, 2.59], "C2": [-3.03, 1.87, 0.12], "C36": [-1.49, 1.83, 2.77], "C6": [3.19, 1.79, -0.03], "O243": [-1.34, 2.83, -1.89], "O258": [1.18, 2.31, -2.63], "C19": [-1.49, 4.36, 1.04], "C20": [1.63, 4.43, 0.96], "O264": [0.57, 4.58, -1.57]}}, "change of HSE06's formation energy in a cell of twice the area, eV": -0.12, "higher_forms_without_the_electronic_search": {"r²SCAN": [{"eV_higher": 0.15, "net_spin_moment_mu_B": 0, "new_bonds_angstrom": {"C5–C16": 1.52, "C15–C16": 1.51, "C16–O222": 1.33}, "broken_bonds_angstrom": {"Si4–C16": 3.68, "Si14–C16": 3.86, "C16–Si37": 3.75}}, {"eV_higher": 0.28, "net_spin_moment_mu_B": 0, "new_bonds_angstrom": {"C5–C15": 1.52, "C15–C16": 1.53, "C15–O222": 1.34}, "broken_bonds_angstrom": {"Si1–C15": 3.56, "Si13–C15": 3.6, "C15–Si34": 3.51}}]}}, {"charge": "+1", "formation_energy_eV": {"HSE06": 6.31, "HISS": 6.64, "r²SCAN": 6.75}, "in_HSE06": {"net_spin_moment_mu_B": 1, "atoms": [{"atom": "O222", "bonds_angstrom": {"C5": 1.323, "Si185": 1.765}, "bond_angles_degrees": [118.8], "iao_charge": -0.52, "iao_charge_in_the_clean_stack": -0.9}, {"atom": "C15", "bonds_angstrom": {"C5": 1.49, "Si34": 1.904, "Si13": 1.957, "Si1": 1.97}, "bond_angles_degrees": [96.4, 104.3, 105.1, 108.5, 118.5, 122.2], "iao_charge": -0.81, "iao_charge_in_the_clean_stack": -1.13}, {"atom": "C16", "bonds_angstrom": {"C5": 1.522, "Si14": 1.944, "Si37": 1.966, "Si4": 1.977}, "bond_angles_degrees": [101.3, 103.1, 104.1, 104.3, 116.2, 125.1], "iao_charge": -0.77, "iao_charge_in_the_clean_stack": -1.08}, {"atom": "C5", "bonds_angstrom": {"O222": 1.323, "C15": 1.49, "C16": 1.522}, "bond_angles_degrees": [115.2, 118.1, 124.9], "iao_charge": 0.37, "iao_charge_in_the_clean_stack": -1.11}, {"atom": "Si17", "bonds_angstrom": {"C36": 1.85, "C19": 1.865, "C2": 1.875}, "bond_angles_degrees": [109.2, 111.0, 111.5], "iao_charge": 0.8, "iao_charge_in_the_clean_stack": 1.07}, {"atom": "Si18", "bonds_angstrom": {"C20": 1.887, "C6": 1.956, "C39": 2.036, "Si182": 2.562}, "bond_angles_degrees": [89.0, 99.2, 100.6, 102.3, 113.8, 150.8], "iao_charge": 0.64, "iao_charge_in_the_clean_stack": 1.03}, {"atom": "Si182", "bonds_angstrom": {"O258": 1.594, "O243": 1.626, "O264": 1.642, "Si18": 2.562}, "bond_angles_degrees": [97.7, 105.9, 106.0, 109.5, 111.0, 124.3], "iao_charge": 1.43, "iao_charge_in_the_clean_stack": 1.67}], "distances_across_the_defect_angstrom": {"O222–C5": 1.32, "C15–C5": 1.49, "C16–C5": 1.52, "O222–C15": 2.38, "O222–C16": 2.44, "C15–C16": 2.67}, "new_bonds_angstrom": {"C5–C15": 1.49, "C5–C16": 1.52, "C5–O222": 1.32, "Si18–Si182": 2.56}, "broken_bonds_angstrom": {"C5–Si17": 3.5, "C5–Si18": 3.59, "C5–Si182": 4.06}, "largest_move_of_a_host_atom_angstrom": {"within 5 Å": 2.53, "beyond": 0.17}, "hirshfeld_spins": {"Si17": 0.35, "Si182": 0.12, "Si18": 0.06}, "hyperfine_couplings_MHz": [{"atom": "Si17", "isotope": "Si-29", "isotropic": -415.8, "principal_values": [-512.2, -368.1, -367.2]}, {"atom": "Si182", "isotope": "Si-29", "isotropic": -268.5, "principal_values": [-295.7, -255.2, -254.7]}, {"atom": "Si18", "isotope": "Si-29", "isotropic": 61.4, "principal_values": [51.1, 60.3, 72.7]}, {"atom": "C36", "isotope": "C-13", "isotropic": 12.3, "principal_values": [7.6, 7.9, 21.5]}], "localised_orbitals": [{"eV": 0.74, "spin": "up", "filling": 1.0, "share_on_the_near_atoms": 0.57, "largest_shares": {"Si17": 0.28, "Si182": 0.12, "Si18": 0.07, "C36": 0.05}}, {"eV": 1.97, "spin": "down", "filling": 0.0, "share_on_the_near_atoms": 0.75, "largest_shares": {"C5": 0.25, "Si17": 0.09, "O222": 0.08, "C15": 0.05}}, {"eV": 2.09, "spin": "up", "filling": 0.0, "share_on_the_near_atoms": 0.79, "largest_shares": {"C5": 0.34, "O222": 0.11, "C15": 0.06, "C16": 0.05}}, {"eV": 2.54, "spin": "down", "filling": 0.0, "share_on_the_near_atoms": 0.61, "largest_shares": {"Si17": 0.22, "C5": 0.12, "Si18": 0.07, "Si182": 0.06}}], "included_correction_for_periodic_images_eV": 0.13, "near_atoms_angstrom": {"C5": [-0.09, -0.6, 0.25], "O222": [-0.22, -0.78, -1.06], "C16": [1.3, -0.69, 0.85], "C15": [-1.36, -0.67, 1.02], "Si185": [-1.66, -1.6, -1.67], "Si4": [2.97, -0.11, -0.04], "Si1": [-3.02, 0.0, 0.18], "Si18": [1.52, 2.58, 0.67], "Si37": [1.49, -0.04, 2.7], "Si17": [-1.53, 2.47, 1.09], "Si14": [1.53, -2.62, 1.0], "Si34": [-1.48, -0.06, 2.82], "Si13": [-1.53, -2.61, 1.01], "O240": [-2.87, -0.61, -1.33], "O213": [2.82, -0.58, -1.59], "O229": [-1.6, -2.87, -0.64], "Si182": [0.32, 3.01, -1.55], "C39": [1.53, 1.85, 2.57], "C2": [-3.04, 1.87, 0.15], "O243": [-1.27, 2.83, -1.79], "C6": [3.18, 1.8, -0.02], "C36": [-1.53, 1.82, 2.82], "O258": [1.15, 2.36, -2.75], "C19": [-1.5, 4.34, 1.06], "C20": [1.62, 4.44, 0.95], "O264": [0.61, 4.63, -1.64]}}, "change of HSE06's formation energy in a cell of twice the area, eV": -0.05, "higher_forms_without_the_electronic_search": {"r²SCAN": [{"eV_higher": 0.23, "net_spin_moment_mu_B": 1, "new_bonds_angstrom": {"Si4–Si14": 2.62, "C5–C16": 1.51, "C15–C16": 1.51, "C16–O222": 1.34}, "broken_bonds_angstrom": {"Si4–C16": 3.6, "Si14–C16": 3.8, "C16–Si37": 3.69}}, {"eV_higher": 0.32, "net_spin_moment_mu_B": 1, "new_bonds_angstrom": {"C5–C15": 1.57, "C15–C16": 1.59, "C15–O222": 1.42}, "broken_bonds_angstrom": {"Si1–C15": 3.49, "Si13–C15": 3.51, "C15–Si34": 3.41}}]}}, {"charge": "0", "formation_energy_eV": {"HSE06": 8.05, "HISS": 8.83, "r²SCAN": 8.07}, "in_HSE06": {"net_spin_moment_mu_B": 0, "atoms": [{"atom": "O222", "bonds_angstrom": {"C5": 1.341, "Si185": 1.747}, "bond_angles_degrees": [118.3], "iao_charge": -0.54, "iao_charge_in_the_clean_stack": -0.9}, {"atom": "C15", "bonds_angstrom": {"C5": 1.496, "Si34": 1.896, "Si13": 1.933, "Si1": 1.963}, "bond_angles_degrees": [98.5, 104.5, 106.0, 109.4, 117.0, 120.5], "iao_charge": -0.81, "iao_charge_in_the_clean_stack": -1.13}, {"atom": "C16", "bonds_angstrom": {"C5": 1.534, "Si14": 1.933, "Si4": 1.963, "Si37": 1.964}, "bond_angles_degrees": [103.2, 103.3, 104.1, 104.7, 115.2, 124.1], "iao_charge": -0.77, "iao_charge_in_the_clean_stack": -1.08}, {"atom": "C5", "bonds_angstrom": {"O222": 1.341, "C15": 1.496, "C16": 1.534}, "bond_angles_degrees": [114.5, 117.7, 124.7], "iao_charge": 0.32, "iao_charge_in_the_clean_stack": -1.11}, {"atom": "Si17", "bonds_angstrom": {"C36": 1.877, "C19": 1.904, "C2": 1.928}, "bond_angles_degrees": [103.9, 107.0, 108.4], "iao_charge": 0.65, "iao_charge_in_the_clean_stack": 1.07}, {"atom": "Si18", "bonds_angstrom": {"C20": 1.913, "C6": 1.999, "C39": 2.181, "Si182": 2.456}, "bond_angles_degrees": [90.3, 94.7, 98.1, 100.3, 109.9, 159.2], "iao_charge": 0.57, "iao_charge_in_the_clean_stack": 1.03}, {"atom": "Si182", "bonds_angstrom": {"O258": 1.601, "O243": 1.644, "O264": 1.657, "Si18": 2.456}, "bond_angles_degrees": [102.1, 105.2, 105.3, 108.4, 116.9, 117.3], "iao_charge": 1.35, "iao_charge_in_the_clean_stack": 1.67}], "distances_across_the_defect_angstrom": {"O222–C5": 1.34, "C15–C5": 1.5, "C16–C5": 1.53, "O222–C15": 2.39, "O222–C16": 2.46, "C15–C16": 2.68}, "new_bonds_angstrom": {"C5–C15": 1.5, "C5–C16": 1.53, "C5–O222": 1.34, "Si18–Si182": 2.46}, "broken_bonds_angstrom": {"C5–Si17": 3.32, "C5–Si18": 3.47, "C5–Si182": 4.12}, "largest_move_of_a_host_atom_angstrom": {"within 5 Å": 2.47, "beyond": 0.37}, "localised_orbitals": [{"eV": 1.37, "spin": "both", "filling": 1.0, "share_on_the_near_atoms": 0.59, "largest_shares": {"Si17": 0.21, "Si182": 0.13, "Si18": 0.1, "C39": 0.06}}, {"eV": 2.7, "spin": "both", "filling": 0.0, "share_on_the_near_atoms": 0.77, "largest_shares": {"C5": 0.32, "O222": 0.09, "Si17": 0.06, "C15": 0.05}}], "included_correction_for_periodic_images_eV": 0.0, "near_atoms_angstrom": {"C5": [-0.11, -0.54, 0.27], "O222": [-0.25, -0.71, -1.05], "C16": [1.29, -0.69, 0.87], "C15": [-1.39, -0.67, 1.04], "Si185": [-1.64, -1.57, -1.64], "Si4": [2.94, -0.1, -0.03], "Si18": [1.38, 2.57, 0.57], "Si17": [-1.39, 2.42, 1.07], "Si1": [-3.02, 0.0, 0.19], "Si37": [1.49, -0.03, 2.71], "Si14": [1.52, -2.6, 1.01], "Si13": [-1.53, -2.6, 1.02], "Si34": [-1.49, -0.06, 2.83], "O240": [-2.9, -0.62, -1.31], "O213": [2.81, -0.58, -1.59], "O229": [-1.58, -2.85, -0.63], "Si182": [0.38, 3.09, -1.62], "C2": [-3.0, 1.87, 0.17], "C39": [1.54, 1.85, 2.62], "O243": [-1.24, 2.88, -1.77], "C6": [3.13, 1.8, -0.02], "C36": [-1.52, 1.82, 2.84], "O258": [1.09, 2.46, -2.91], "C19": [-1.5, 4.32, 1.07], "C20": [1.58, 4.44, 0.93], "O264": [0.62, 4.72, -1.73]}}, "change of HSE06's formation energy in a cell of twice the area, eV": -0.03, "higher_forms_without_the_electronic_search": {"HSE06": [{"eV_higher": 0.44, "net_spin_moment_mu_B": 2, "new_bonds_angstrom": {"C15–O222": 1.54}}], "r²SCAN": [{"eV_higher": 0.27, "net_spin_moment_mu_B": 2, "new_bonds_angstrom": {"C15–O222": 1.57}}, {"eV_higher": 0.33, "net_spin_moment_mu_B": 0, "new_bonds_angstrom": {"Si4–Si14": 2.46, "C5–C16": 1.51, "C15–C16": 1.51, "C16–O222": 1.34}, "broken_bonds_angstrom": {"Si4–C16": 3.5, "Si14–C16": 3.78, "C16–Si37": 3.6}}, {"eV_higher": 0.82, "net_spin_moment_mu_B": 0, "new_bonds_angstrom": {"C5–C15": 1.52, "Si13–Si34": 2.5, "C15–C16": 1.56, "C15–O222": 1.36}, "broken_bonds_angstrom": {"Si1–C15": 3.45, "Si13–C15": 3.51, "C15–Si34": 3.33}}, {"eV_higher": 1.05, "net_spin_moment_mu_B": 2}, {"eV_higher": 1.24, "net_spin_moment_mu_B": 4}]}}, {"charge": "−1", "formation_energy_eV": {"HSE06": 10.45, "HISS": 10.92, "r²SCAN": 9.56}, "in_HSE06": {"net_spin_moment_mu_B": 1, "atoms": [{"atom": "O222", "bonds_angstrom": {"Si185": 1.547}, "iao_charge": -1.01, "iao_charge_in_the_clean_stack": -0.9}, {"atom": "C15", "bonds_angstrom": {"Si34": 1.809, "Si13": 1.843, "Si1": 1.847}, "bond_angles_degrees": [111.8, 117.2, 117.6], "iao_charge": -0.89, "iao_charge_in_the_clean_stack": -1.13}, {"atom": "C16", "bonds_angstrom": {"Si4": 1.829, "Si14": 1.835, "Si37": 1.847}, "bond_angles_degrees": [114.2, 114.8, 115.9], "iao_charge": -0.85, "iao_charge_in_the_clean_stack": -1.08}, {"atom": "C5", "bonds_angstrom": {"Si18": 1.831, "Si182": 1.851, "Si17": 1.856}, "bond_angles_degrees": [113.2, 113.6, 116.3], "iao_charge": -0.86, "iao_charge_in_the_clean_stack": -1.11}], "distances_across_the_defect_angstrom": {"O222–C15": 3.18, "O222–C5": 3.33, "C15–C16": 3.41, "O222–C16": 3.53, "C15–C5": 3.58, "C16–C5": 3.59}, "largest_move_of_a_host_atom_angstrom": {"within 5 Å": 0.31, "beyond": 0.14}, "hirshfeld_spins": {"C5": 0.61, "C16": -0.57, "C15": 0.55}, "hyperfine_couplings_MHz": [{"atom": "C5", "isotope": "C-13", "isotropic": 124.0, "principal_values": [57.2, 59.6, 255.2]}, {"atom": "C16", "isotope": "C-13", "isotropic": -105.2, "principal_values": [-229.6, -43.5, -42.6]}, {"atom": "C15", "isotope": "C-13", "isotropic": 99.6, "principal_values": [37.9, 39.2, 221.9]}, {"atom": "O222", "isotope": "O-17", "isotropic": -15.0, "principal_values": [-43.9, -5.0, 3.8]}], "localised_orbitals": [{"eV": 0.55, "spin": "up", "filling": 1.0, "share_on_the_near_atoms": 0.92, "largest_shares": {"O222": 0.69}}, {"eV": 0.65, "spin": "down", "filling": 1.0, "share_on_the_near_atoms": 0.96, "largest_shares": {"O222": 0.79}}, {"eV": 0.65, "spin": "up", "filling": 1.0, "share_on_the_near_atoms": 0.87, "largest_shares": {"O222": 0.62, "C15": 0.13}}, {"eV": 0.73, "spin": "down", "filling": 1.0, "share_on_the_near_atoms": 0.9, "largest_shares": {"O222": 0.72}}, {"eV": 2.76, "spin": "down", "filling": 0.0, "share_on_the_near_atoms": 0.75, "largest_shares": {"C15": 0.28, "C5": 0.22, "O222": 0.07}}, {"eV": 2.78, "spin": "up", "filling": 0.0, "share_on_the_near_atoms": 0.75, "largest_shares": {"C16": 0.55}}, {"eV": 3.27, "spin": "down", "filling": 0.0, "share_on_the_near_atoms": 0.75, "largest_shares": {"C5": 0.35, "C15": 0.24}}], "included_correction_for_periodic_images_eV": 0.17, "near_atoms_angstrom": {"O222": [-0.35, -0.57, -1.77], "C15": [-1.65, -0.68, 1.13], "C16": [1.75, -0.78, 1.07], "C5": [0.1, 2.22, -0.01], "Si185": [-1.6, -1.48, -1.82], "Si1": [-3.02, 0.01, 0.09], "Si17": [-1.47, 2.48, 0.96], "Si13": [-1.48, -2.5, 0.91], "Si4": [3.1, -0.11, 0.02], "Si18": [1.66, 2.51, 0.89], "Si34": [-1.47, -0.02, 2.8], "Si37": [1.6, -0.05, 2.76], "Si14": [1.59, -2.6, 1.0], "O229": [-1.54, -2.77, -0.71], "O213": [2.92, -0.6, -1.52], "O240": [-3.0, -0.67, -1.36], "Si182": [0.05, 3.01, -1.68]}}, "change of HSE06's formation energy in a cell of twice the area, eV": 0.01, "higher_forms_without_the_electronic_search": {"HSE06": [{"eV_higher": 0.08, "net_spin_moment_mu_B": 3}], "r²SCAN": [{"eV_higher": 0.08, "net_spin_moment_mu_B": 3}, {"eV_higher": 0.17, "net_spin_moment_mu_B": 1, "new_bonds_angstrom": {"C15–O222": 1.57}}, {"eV_higher": 0.33, "net_spin_moment_mu_B": 1, "new_bonds_angstrom": {"Si1–O222": 1.7, "C10–C15": 1.81}, "broken_bonds_angstrom": {"Si1–C10": 2.62}}, {"eV_higher": 0.52, "net_spin_moment_mu_B": 1, "new_bonds_angstrom": {"C5–C15": 1.54, "C5–C16": 1.57, "C5–O222": 1.42, "Si18–Si182": 2.43}, "broken_bonds_angstrom": {"C5–Si17": 3.31, "C5–Si18": 3.35, "C5–Si182": 4.09}}, {"eV_higher": 0.7, "net_spin_moment_mu_B": 1, "new_bonds_angstrom": {"Si4–Si14": 2.45, "C5–C16": 1.57, "C15–C16": 1.56, "C16–O222": 1.42}, "broken_bonds_angstrom": {"Si4–C16": 3.35, "Si14–C16": 3.66, "C16–Si37": 3.51}}, {"eV_higher": 0.82, "net_spin_moment_mu_B": 1, "new_bonds_angstrom": {"C5–O264": 1.6, "Si182–O222": 1.66}, "broken_bonds_angstrom": {"Si182–O264": 2.48}}]}}, {"charge": "−2", "formation_energy_eV": {"HSE06": 12.65, "HISS": 13.63, "r²SCAN": 11.37}, "in_HSE06": {"net_spin_moment_mu_B": 2, "atoms": [{"atom": "O222", "bonds_angstrom": {"Si185": 1.534}, "iao_charge": -1.04, "iao_charge_in_the_clean_stack": -0.9}, {"atom": "C15", "bonds_angstrom": {"Si34": 1.792, "Si13": 1.833, "Si1": 1.835}, "bond_angles_degrees": [111.0, 117.0, 117.5], "iao_charge": -0.95, "iao_charge_in_the_clean_stack": -1.13}, {"atom": "C16", "bonds_angstrom": {"Si4": 1.798, "Si37": 1.801, "Si14": 1.804}, "bond_angles_degrees": [111.2, 112.8, 113.6], "iao_charge": -1.1, "iao_charge_in_the_clean_stack": -1.08}, {"atom": "C5", "bonds_angstrom": {"Si18": 1.825, "Si182": 1.843, "Si17": 1.845}, "bond_angles_degrees": [113.0, 113.4, 115.9], "iao_charge": -0.9, "iao_charge_in_the_clean_stack": -1.11}], "distances_across_the_defect_angstrom": {"C15–C16": 3.27, "C16–C5": 3.5, "C15–C5": 3.53, "O222–C15": 3.55, "O222–C5": 3.66, "O222–C16": 3.73}, "largest_move_of_a_host_atom_angstrom": {"within 5 Å": 0.67, "beyond": 0.29}, "hirshfeld_spins": {"C5": 0.58, "C15": 0.49, "C16": 0.22}, "hyperfine_couplings_MHz": [{"atom": "C5", "isotope": "C-13", "isotropic": 67.2, "principal_values": [35.9, 36.7, 129.1]}, {"atom": "C15", "isotope": "C-13", "isotropic": 59.8, "principal_values": [32.2, 32.6, 114.7]}, {"atom": "C16", "isotope": "C-13", "isotropic": 51.4, "principal_values": [38.8, 39.3, 76.0]}, {"atom": "Si17", "isotope": "Si-29", "isotropic": 17.9, "principal_values": [17.2, 17.8, 18.8]}], "localised_orbitals": [{"eV": 1.37, "spin": "down", "filling": 1.0, "share_on_the_near_atoms": 0.96, "largest_shares": {"O222": 0.81}}, {"eV": 1.42, "spin": "up", "filling": 1.0, "share_on_the_near_atoms": 0.92, "largest_shares": {"O222": 0.76}}, {"eV": 1.6, "spin": "up", "filling": 1.0, "share_on_the_near_atoms": 0.72, "largest_shares": {"C16": 0.41, "C15": 0.09, "O222": 0.08}}, {"eV": 1.9, "spin": "down", "filling": 1.0, "share_on_the_near_atoms": 0.78, "largest_shares": {"C16": 0.32, "O222": 0.19, "C15": 0.09, "C5": 0.05}}, {"eV": 3.37, "spin": "down", "filling": 0.0, "share_on_the_near_atoms": 0.75, "largest_shares": {"C15": 0.22, "C16": 0.19, "C5": 0.17}}, {"eV": 3.66, "spin": "down", "filling": 0.0, "share_on_the_near_atoms": 0.75, "largest_shares": {"C5": 0.36, "C15": 0.22}}], "included_correction_for_periodic_images_eV": 0.58, "near_atoms_angstrom": {"C15": [-1.61, -0.65, 1.13], "C16": [1.66, -0.73, 1.04], "C5": [0.1, 2.22, 0.0], "O222": [-0.26, -0.72, -2.15], "Si185": [-1.55, -1.51, -1.9], "Si1": [-2.97, 0.02, 0.1], "Si13": [-1.44, -2.47, 0.91], "Si17": [-1.45, 2.48, 0.97], "Si4": [3.05, -0.12, 0.07], "Si18": [1.66, 2.5, 0.9], "Si34": [-1.45, -0.02, 2.8], "Si37": [1.61, -0.06, 2.71], "Si14": [1.6, -2.53, 1.01], "O229": [-1.49, -2.73, -0.7], "O240": [-2.87, -0.6, -1.38], "O213": [2.92, -0.6, -1.5], "Si182": [0.06, 3.02, -1.66]}}, "change of HSE06's formation energy in a cell of twice the area, eV": 0.04, "higher_forms_without_the_electronic_search": {"r²SCAN": [{"eV_higher": 0.38, "net_spin_moment_mu_B": 2, "new_bonds_angstrom": {"Si1–O222": 1.97}}, {"eV_higher": 0.68, "net_spin_moment_mu_B": 0}, {"eV_higher": 0.74, "net_spin_moment_mu_B": 0, "new_bonds_angstrom": {"C15–O222": 1.57}}, {"eV_higher": 1.17, "net_spin_moment_mu_B": 0, "new_bonds_angstrom": {"C5–O264": 1.61, "Si182–O222": 1.65}, "broken_bonds_angstrom": {"Si182–O264": 2.49}}]}}, {"charge": "−3", "formation_energy_eV": {"HSE06": 15.8, "HISS": 17.24, "r²SCAN": 14.15}, "in_HSE06": {"net_spin_moment_mu_B": 1, "atoms": [{"atom": "O222", "bonds_angstrom": {"Si185": 1.53}, "iao_charge": -1.04, "iao_charge_in_the_clean_stack": -0.9}, {"atom": "C15", "bonds_angstrom": {"Si34": 1.791, "Si1": 1.832, "Si13": 1.833}, "bond_angles_degrees": [112.3, 117.9, 117.9], "iao_charge": -0.91, "iao_charge_in_the_clean_stack": -1.13}, {"atom": "C16", "bonds_angstrom": {"Si37": 1.778, "Si14": 1.779, "Si4": 1.782}, "bond_angles_degrees": [111.7, 112.9, 113.8], "iao_charge": -1.19, "iao_charge_in_the_clean_stack": -1.08}, {"atom": "C5", "bonds_angstrom": {"Si18": 1.783, "Si182": 1.783, "Si17": 1.784}, "bond_angles_degrees": [110.8, 110.9, 113.6], "iao_charge": -1.23, "iao_charge_in_the_clean_stack": -1.11}], "distances_across_the_defect_angstrom": {"C15–C16": 3.29, "C16–C5": 3.48, "C15–C5": 3.48, "O222–C15": 3.81, "O222–C16": 3.91, "O222–C5": 3.92}, "largest_move_of_a_host_atom_angstrom": {"within 5 Å": 0.96, "beyond": 0.4}, "hirshfeld_spins": {"C15": 0.54}, "hyperfine_couplings_MHz": [{"atom": "C15", "isotope": "C-13", "isotropic": 114.5, "principal_values": [54.4, 54.5, 234.4]}, {"atom": "C16", "isotope": "C-13", "isotropic": 36.5, "principal_values": [28.7, 28.8, 52.1]}, {"atom": "Si34", "isotope": "Si-29", "isotropic": 33.1, "principal_values": [31.8, 32.7, 34.8]}, {"atom": "Si13", "isotope": "Si-29", "isotropic": 30.5, "principal_values": [29.3, 30.4, 32.0]}], "localised_orbitals": [{"eV": 2.17, "spin": "down", "filling": 1.0, "share_on_the_near_atoms": 0.79, "largest_shares": {"O222": 0.28, "C16": 0.21, "C5": 0.13, "C15": 0.05}}, {"eV": 2.32, "spin": "up", "filling": 1.0, "share_on_the_near_atoms": 0.74, "largest_shares": {"C16": 0.32, "C5": 0.15, "C15": 0.1}}, {"eV": 2.77, "spin": "up", "filling": 1.0, "share_on_the_near_atoms": 0.75, "largest_shares": {"C5": 0.41, "C16": 0.18}}, {"eV": 2.94, "spin": "down", "filling": 1.0, "share_on_the_near_atoms": 0.76, "largest_shares": {"C5": 0.37, "C16": 0.22}}, {"eV": 4.07, "spin": "down", "filling": 0.0, "share_on_the_near_atoms": 0.67, "largest_shares": {"C15": 0.42}}], "included_correction_for_periodic_images_eV": 1.25, "near_atoms_angstrom": {"C15": [-1.61, -0.67, 1.15], "C16": [1.68, -0.76, 1.06], "C5": [0.08, 2.14, -0.01], "O222": [-0.19, -0.97, -2.38], "Si1": [-2.92, 0.04, 0.08], "Si185": [-1.52, -1.59, -1.94], "Si13": [-1.43, -2.48, 0.92], "Si17": [-1.39, 2.5, 0.93], "Si4": [3.03, -0.12, 0.09], "Si18": [1.6, 2.49, 0.87], "O240": [-2.73, -0.55, -1.4], "Si37": [1.61, -0.07, 2.69], "Si34": [-1.43, -0.01, 2.8], "Si14": [1.62, -2.53, 1.02], "O229": [-1.5, -2.74, -0.69], "O213": [2.92, -0.61, -1.49], "Si182": [0.06, 2.99, -1.58]}}, "change of HSE06's formation energy in a cell of twice the area, eV": 0.01, "higher_forms_without_the_electronic_search": {"r²SCAN": [{"eV_higher": 0.51, "net_spin_moment_mu_B": 1, "new_bonds_angstrom": {"Si1–O222": 1.89}}]}}, {"charge": "−4", "formation_energy_eV": {"HSE06": 19.5, "HISS": 21.46, "r²SCAN": 17.45}, "in_HSE06": {"net_spin_moment_mu_B": 0, "atoms": [{"atom": "O222", "bonds_angstrom": {"Si185": 1.534}, "iao_charge": -1.05, "iao_charge_in_the_clean_stack": -0.9}, {"atom": "C15", "bonds_angstrom": {"Si34": 1.736, "Si1": 1.777, "Si13": 1.78}, "bond_angles_degrees": [110.5, 116.2, 116.7], "iao_charge": -1.25, "iao_charge_in_the_clean_stack": -1.13}, {"atom": "C16", "bonds_angstrom": {"Si4": 1.761, "Si37": 1.766, "Si14": 1.77}, "bond_angles_degrees": [112.8, 113.7, 114.0], "iao_charge": -1.22, "iao_charge_in_the_clean_stack": -1.08}, {"atom": "C5", "bonds_angstrom": {"Si182": 1.769, "Si18": 1.771, "Si17": 1.787}, "bond_angles_degrees": [111.3, 111.7, 113.7], "iao_charge": -1.24, "iao_charge_in_the_clean_stack": -1.11}], "distances_across_the_defect_angstrom": {"C15–C16": 3.28, "C15–C5": 3.45, "C16–C5": 3.51, "O222–C15": 3.83, "O222–C5": 3.99, "O222–C16": 4.02}, "largest_move_of_a_host_atom_angstrom": {"within 5 Å": 1.03, "beyond": 0.45}, "localised_orbitals": [{"eV": 2.33, "spin": "both", "filling": 1.0, "share_on_the_near_atoms": 0.95, "largest_shares": {"O222": 0.78}}, {"eV": 2.58, "spin": "both", "filling": 1.0, "share_on_the_near_atoms": 0.82, "largest_shares": {"O222": 0.43, "C16": 0.12, "C15": 0.09, "C5": 0.07}}, {"eV": 3.42, "spin": "both", "filling": 1.0, "share_on_the_near_atoms": 0.76, "largest_shares": {"C5": 0.38, "C16": 0.2}}, {"eV": 3.58, "spin": "both", "filling": 1.0, "share_on_the_near_atoms": 0.75, "largest_shares": {"C15": 0.36, "C16": 0.15, "C5": 0.08}}], "included_correction_for_periodic_images_eV": 2.09, "near_atoms_angstrom": {"C15": [-1.56, -0.63, 1.12], "C16": [1.71, -0.75, 1.06], "C5": [0.1, 2.17, -0.03], "O222": [-0.24, -0.99, -2.45], "Si1": [-2.88, 0.01, 0.12], "Si185": [-1.55, -1.59, -1.93], "Si13": [-1.44, -2.4, 0.93], "Si17": [-1.38, 2.48, 0.93], "Si4": [3.05, -0.12, 0.1], "Si18": [1.6, 2.49, 0.86], "Si34": [-1.44, -0.03, 2.74], "Si37": [1.61, -0.07, 2.68], "O240": [-2.76, -0.55, -1.39], "Si14": [1.62, -2.52, 1.02], "O229": [-1.5, -2.74, -0.68], "O213": [2.94, -0.6, -1.49], "Si182": [0.06, 3.01, -1.58]}}, "change of HSE06's formation energy in a cell of twice the area, eV": 0.0, "higher_forms_without_the_electronic_search": {"r²SCAN": [{"eV_higher": 0.92, "net_spin_moment_mu_B": 0, "new_bonds_angstrom": {"Si1–C5": 2.06}, "broken_bonds_angstrom": {"Si1–C10": 3.65}}]}}], "to_add_to_HSE06's_formation_energies_eV": {"with Si from 4H-SiC that is in equilibrium with the element C": -0.55}, "charges_tried_and_not_held": {"r²SCAN": {"+4": "a hole lay in the stack's own filled states, wholly or in part", "+3": "a hole lay in the stack's own filled states, wholly or in part"}}, "agreement_of_the_functionals": {"formation_energies_of_one_sign": "7 of 7"}, "run_times": ["r²SCAN relaxation in our DFT code, 54 runs (264 to 265 atoms): 40 to 2,098 s each on 16 vCPUs (AMD EPYC, AMD EPYC 9755, Intel Xeon).", "search of the defect's forms with the learned potential PET-MAD, 2 runs (264 atoms): 372 to 818 s each on 16 vCPUs (AMD EPYC, Intel Xeon).", "r²SCAN single point with a search for lower states in our DFT code, 9 runs (264 to 265 atoms): 95 to 1,389 s each on 16 vCPUs (AMD EPYC, Intel Xeon, Intel Xeon 6975P-C, Intel Xeon Platinum 8259CL, Intel Xeon Platinum 8488C).", "r²SCAN rough single points on the proposed forms in our DFT code, 8 runs (264 atoms): 59 to 189 s each on 16 vCPUs (AMD EPYC, Intel Xeon).", "relaxations with a learned potential, and not DFT, 14 runs (264 atoms): 8 to 16 s each on one shared H100.", "r²SCAN relaxation in our DFT code (264 atoms): 15 s on one H100.", "HSE06 relaxation in our DFT code, 11 runs (264 to 265 atoms): 215 to 964 s each on 16 vCPUs (AMD EPYC, Intel Xeon).", "HSE06 single point with a search for lower states in our DFT code (265 atoms): 29 s on one H200.", "HSE06 single point with a search for lower states in our DFT code, 19 runs (264 atoms): 532 to 3,022 s each on 32 vCPUs (AMD EPYC, Intel Xeon).", "HISS single point with a search for lower states in our DFT code, 7 runs (264 atoms): 463 to 3,644 s each on 32 vCPUs (AMD EPYC, AMD EPYC 9755, Intel Xeon).", "HISS single point with a search for lower states in our DFT code (265 atoms): 60 s on one H100.", "TASK single point with a search for lower states in our DFT code, 8 runs (264 to 265 atoms): 78 to 448 s each on 16 vCPUs (AMD EPYC, Intel Xeon).", "HSE06 relaxation in our DFT code, 5 runs (529 to 530 atoms): 26 to 62 s each on one H100.", "HSE06 relaxation in our DFT code, 3 runs (529 atoms): 632 to 880 s each on 32 vCPUs (AMD EPYC, Intel Xeon)."]}